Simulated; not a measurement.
{"material": "amorphous SiO₂/largely crystalline HfO₂ with an oxide layer of 50% Be and 50% Cs", "family": "dipole layers between amorphous silica and largely crystalline hafnia", "design": {"dopant": "Cs", "codopant": "Be", "share": 50}, "added_cations_1e14_per_cm2": {"Be": 3.63, "Cs": 3.63}, "method": "Learned potentials made this structure. NEP89 quenched the two films, and PET-MAD relaxed them, and then, with every mass set to 25 u, melted the middle of the stack at 5000 K, held it at 3200 K for 4.5 ps, cooled it to 1400 K in 9 ps and then to 100 K, and relaxed it. r²SCAN at 500 eV (PAW, Γ point, dipole correction) then relaxed it for up to 12 steps, towards 0.12 eV/Å. Atoms tagged 0 stayed where the potentials put them, and those tagged 2 moved as one body. The undoped stacks' and crystalline oxides' values were calculated beforehand in the DFT code, with the same PAW files. A threshold shift is the vacuum step of a blank, which is the same stack with a layer of HfO₂, less this stack's.", "check_against_measurements": "This method missed its check: for six elements, differences between mean shifts were 0.32 V off, where 0.25 was allowed and predicting no change gives 0.44. That supports a large change's direction, and not its size. The other quantities are unchecked. No measured shift was compared for Be. No measured shift was compared for Cs.", "limits": "There is no silicon channel, gate metal or fixed charge, and the layer was put at the interface by hand. The potentials have no explicit long-range electrostatics. PET-MAD's energies favour large dipoles more than r²SCAN's do, so it probably exaggerates differences between layers. The slab's free faces can set its gap. The melt's height is fixed by an assumed volume for each oxide, which the added thickness mostly repeats.", "note": "This is one small glass. Its step scatters from glass to glass by 0.6 to 1.2 V, depending on the layer, so only the mean of many is a prediction. A state's shares are as the DFT code divides it among the atoms, and another division would give other shares.", "zero_of_the_shifts": "The blank only adds HfO₂ to HfO₂, which should shift nothing, yet its vacuum step lies 0.26 ± 0.05 V from that of the stack with no layer, for an unknown cause. So the zero of these shifts is unsure by about that much, and those from the blank were mostly more negative than the measured ones.", "threshold_shift_of_all_cells_V": {"mean": -1.373, "standard_error": 0.101, "cells": 124, "mean_from_the_stack_with_no_layer": -1.105}, "r2SCAN": {"vacuum_step_hafnia_less_silica_eV": 0.274, "slab_gap_eV": 3.417, "highest_filled_state_shares": {"O": 0.95, "Si": 0.0, "Hf": 0.04, "Be": 0.0, "Cs": 0.0}, "lowest_empty_state_shares": {"O": 0.65, "Si": 0.18, "Hf": 0.02, "Be": 0.02, "Cs": 0.13}, "threshold_shift_V": -2.273, "largest_force_left_eV_per_angstrom": 0.7, "dopants": {"Be": {"effective_coordination_number": 3.2, "oxygen_bond_angstrom": 1.578, "share_of_its_oxygens_on_Si": 0.0, "share_of_its_oxygens_on_Hf": 1.0}, "Cs": {"effective_coordination_number": 5.07, "oxygen_bond_angstrom": 3.075, "share_of_its_oxygens_on_Si": 0.32, "share_of_its_oxygens_on_Hf": 0.73}}, "Si_O_Si_bridges": 48, "oxygens_on_one_Si": 1, "O_O_bonds": 0}, "HSE06_on_that_structure": {"vacuum_step_hafnia_less_silica_eV": 0.221, "slab_gap_eV": 4.346}, "structure_from_the_learned_potentials": {"cell_angstrom": [10.5, 10.5, 29.0], "elements": "O O O O Si O O Si O O O Si O O Si O O Si O O O O O O O O O O Si O Si O Si O O Si O Si O O O O Si O Si O O Si O O Si Si Si O O Si O O O O O Si Si O Si Si O Si Si Si O O O O O O O O O O O Hf Hf O Hf Hf O O O O O O O O O O O O O Hf O Hf O Hf O O O Hf O O O O Hf O O O O O Hf O Hf O Hf Hf Hf Hf Hf Hf Hf Hf O O O Hf Hf O O Hf O O O Hf O Hf Be O O O Cs Cs Cs Be O O Cs Be O Be", "tags": "10111101010011110011001101001001100010001001010101010111000000010100100111211111222121211122212122222212121112221111221211211111212212222222111211111111111111", "positions_angstrom": [[1.316, 1.916, 9.916], [8.316, 8.392, 5.405], [4.776, 3.987, 11.699], [1.35, 0.322, 12.028], [1.455, 1.871, 11.531], [7.745, 10.115, 12.182], [6.318, 6.711, 5.227], [4.431, 2.407, 11.527], [1.421, 1.264, 5.48], [6.6, 0.617, 10.095], [6.534, 1.057, 5.906], [5.37, 5.598, 5.918], [4.514, 9.445, 10.34], [4.402, 5.099, 9.494], [8.563, 8.896, 11.435], [5.644, 1.553, 12.304], [9.181, 1.003, 5.547], [1.27, 0.757, 8.778], [8.14, 7.467, 12.14], [1.599, 4.612, 17.816], [0.269, 9.429, 5.681], [5.67, 9.144, 5.713], [7.208, 5.949, 14.201], [3.295, 7.444, 9.093], [2.613, 5.385, 7.522], [6.667, 5.588, 10.959], [7.86, 4.992, 8.083], [8.038, 2.604, 7.263], [5.078, 5.397, 10.926], [3.978, 0.631, 5.681], [2.709, 4.539, 6.137], [9.077, 6.143, 10.081], [3.67, 8.051, 10.546], [3.137, 3.019, 6.434], [5.168, 0.045, 7.979], [8.206, 8.943, 8.306], [1.226, 9.85, 9.567], [0.126, 0.5, 6.064], [1.202, 4.577, 5.545], [2.591, 0.856, 7.851], [4.948, 0.008, 16.694], [9.595, 8.329, 7.727], [6.825, 8.054, 5.988], [4.426, 6.854, 11.4], [2.78, 1.459, 6.35], [4.295, 1.636, 10.081], [8.992, 4.563, 5.743], [8.158, 5.965, 11.437], [10.44, 6.802, 5.753], [8.171, 2.159, 11.673], [10.389, 5.257, 6.226], [1.121, 9.476, 11.135], [3.793, 6.082, 8.362], [10.163, 8.95, 11.48], [9.442, 3.608, 9.852], [7.057, 0.995, 11.599], [3.939, 5.173, 5.25], [8.042, 10.459, 7.74], [7.034, 8.044, 7.617], [0.086, 0.824, 7.676], [4.993, 6.322, 7.319], [9.786, 8.22, 6.112], [7.77, 4.099, 6.733], [8.098, 8.873, 9.897], [9.235, 4.966, 8.952], [5.099, 0.286, 9.56], [6.305, 4.276, 6.075], [5.329, 0.082, 6.356], [9.3, 3.306, 11.44], [7.97, 1.132, 6.628], [10.423, 5.112, 7.86], [2.336, 8.43, 11.42], [9.148, 10.48, 16.332], [9.849, 3.516, 20.16], [5.731, 7.06, 23.719], [9.836, 6.989, 20.092], [6.35, 8.672, 15.235], [6.975, 8.965, 17.865], [4.58, 0.182, 19.802], [4.838, 2.45, 17.833], [8.493, 1.808, 21.957], [1.773, 8.805, 23.346], [4.36, 0.056, 22.246], [4.646, 3.536, 20.136], [9.607, 3.558, 22.246], [8.346, 6.984, 18.353], [5.771, 5.303, 21.763], [9.858, 1.729, 18.23], [9.771, 8.557, 14.286], [6.766, 5.841, 17.807], [8.172, 7.054, 23.772], [2.921, 0.056, 23.77], [3.244, 5.307, 21.958], [4.069, 5.499, 18.439], [0.48, 7.058, 23.718], [1.859, 3.482, 20.063], [5.731, 3.556, 23.721], [0.523, 8.804, 21.76], [2.921, 3.556, 23.773], [1.772, 5.306, 23.345], [8.172, 0.055, 23.77], [7.025, 8.805, 23.347], [4.563, 7.109, 20.204], [1.773, 1.804, 23.346], [1.866, 7.05, 19.319], [0.521, 5.307, 21.759], [1.833, 10.22, 19.497], [0.625, 8.624, 19.73], [7.049, 7.211, 19.896], [3.244, 1.807, 21.957], [8.495, 8.805, 21.956], [8.492, 5.307, 21.956], [10.288, 8.974, 16.14], [2.285, 1.742, 18.087], [9.776, 8.769, 18.219], [4.064, 8.458, 18.27], [8.172, 3.558, 23.773], [5.771, 1.798, 21.764], [7.919, 7.629, 14.629], [0.521, 1.797, 21.762], [3.195, 3.586, 18.573], [9.876, 0.022, 20.137], [7.024, 1.804, 23.348], [5.79, 8.899, 19.596], [6.032, 1.907, 19.595], [5.817, 5.437, 19.545], [0.755, 1.678, 19.611], [0.634, 5.175, 19.486], [4.358, 3.557, 22.25], [8.573, 0.16, 18.367], [2.921, 7.056, 23.771], [5.772, 8.804, 21.763], [7.13, 0.111, 19.898], [9.61, 0.057, 22.244], [7.024, 5.306, 23.348], [3.244, 8.806, 21.956], [0.481, 3.558, 23.715], [4.359, 7.058, 22.247], [5.731, 0.057, 23.719], [0.48, 0.056, 23.718], [9.299, 5.142, 18.422], [3.147, 10.264, 17.946], [8.903, 7.312, 16.358], [9.609, 7.057, 22.244], [3.486, 7.032, 18.998], [7.174, 3.665, 19.541], [1.752, 9.597, 16.576], [7.022, 1.393, 17.732], [3.816, 9.762, 14.053], [0.658, 2.303, 15.74], [4.569, 6.213, 15.718], [5.606, 1.314, 17.152], [0.222, 2.778, 12.091], [8.853, 4.683, 12.193], [7.755, 3.834, 16.024], [6.124, 9.362, 16.582], [2.907, 2.318, 12.142], [8.662, 3.983, 19.298]]}, "structure_after_r2SCAN": {"cell_angstrom": [10.5, 10.5, 29.0], "elements": "O O O O Si O O Si O O O Si O O Si O O Si O O O O O O O O O O Si O Si O Si O O Si O Si O O O O Si O Si O O Si O O Si Si Si O O Si O O O O O Si Si O Si Si O Si Si Si O O O O O O O O O O O Hf Hf O Hf Hf O O O O O O O O O O O O O Hf O Hf O Hf O O O Hf O O O O Hf O O O O O Hf O Hf O Hf Hf Hf Hf Hf Hf Hf Hf O O O Hf Hf O O Hf O O O Hf O Hf Be O O O Cs Cs Cs Be O O Cs Be O Be", "tags": "10111101010011110011001101001001100010001001010101010111000000010100100111211111222121211122212122222212121112221111221211211111212212222222111211111111111111", "positions_angstrom": [[1.395, 1.884, 9.922], [8.316, 8.392, 5.405], [4.728, 3.975, 11.709], [1.356, 0.241, 12.001], [1.52, 1.792, 11.537], [7.789, 10.097, 12.167], [6.318, 6.711, 5.227], [4.479, 2.382, 11.534], [1.421, 1.264, 5.48], [6.624, 0.59, 10.067], [6.534, 1.057, 5.906], [5.37, 5.598, 5.918], [4.52, 9.456, 10.344], [4.313, 5.065, 9.494], [8.583, 8.855, 11.417], [5.731, 1.562, 12.28], [9.181, 1.003, 5.547], [1.27, 0.757, 8.778], [8.011, 7.472, 12.001], [1.233, 4.116, 17.57], [0.269, 9.429, 5.681], [5.67, 9.144, 5.713], [7.226, 5.693, 13.272], [3.346, 7.468, 9.057], [2.613, 5.385, 7.522], [6.675, 5.407, 10.715], [7.86, 4.992, 8.083], [8.038, 2.604, 7.263], [5.091, 5.351, 10.886], [3.978, 0.631, 5.681], [2.709, 4.539, 6.137], [9.028, 6.022, 10.176], [3.715, 8.036, 10.523], [3.137, 3.019, 6.434], [5.168, 0.045, 7.979], [8.206, 8.943, 8.306], [1.203, 9.835, 9.536], [0.126, 0.5, 6.064], [1.202, 4.577, 5.545], [2.591, 0.856, 7.851], [4.69, -0.514, 16.462], [9.595, 8.329, 7.727], [6.825, 8.054, 5.988], [4.51, 6.854, 11.354], [2.78, 1.459, 6.35], [4.34, 1.644, 10.073], [8.992, 4.563, 5.743], [8.004, 5.798, 11.647], [10.44, 6.802, 5.753], [8.28, 2.07, 11.561], [10.389, 5.257, 6.226], [1.122, 9.405, 11.092], [3.793, 6.082, 8.362], [10.19, 8.843, 11.464], [9.518, 3.534, 9.749], [7.127, 0.963, 11.555], [3.939, 5.173, 5.25], [8.042, 10.459, 7.74], [7.034, 8.044, 7.617], [0.086, 0.824, 7.676], [4.993, 6.322, 7.319], [9.786, 8.22, 6.112], [7.77, 4.099, 6.733], [8.146, 8.935, 9.875], [9.235, 4.966, 8.952], [5.121, 0.284, 9.561], [6.305, 4.276, 6.075], [5.329, 0.082, 6.356], [9.399, 3.237, 11.341], [7.97, 1.132, 6.628], [10.423, 5.112, 7.86], [2.347, 8.365, 11.362], [8.86, 9.996, 16.126], [9.495, 3.015, 19.903], [5.369, 6.555, 23.471], [9.488, 6.485, 19.823], [6.154, 8.247, 14.96], [6.676, 8.446, 17.614], [4.224, -0.307, 19.524], [4.464, 1.906, 17.574], [8.132, 1.303, 21.709], [1.412, 8.3, 23.098], [3.998, -0.449, 21.998], [4.299, 3.03, 19.872], [9.245, 3.053, 21.998], [8.0, 6.49, 18.077], [5.41, 4.798, 21.515], [9.5, 1.262, 18.0], [9.518, 8.245, 14.078], [6.387, 5.373, 17.521], [7.811, 6.549, 23.524], [2.559, -0.449, 23.522], [2.882, 4.802, 21.71], [3.721, 5.001, 18.19], [0.118, 6.553, 23.47], [1.51, 3.014, 19.826], [5.369, 3.051, 23.473], [0.161, 8.299, 21.513], [2.559, 3.051, 23.526], [1.411, 4.801, 23.098], [7.81, -0.45, 23.522], [6.664, 8.3, 23.099], [4.224, 6.604, 19.952], [1.412, 1.299, 23.098], [1.532, 6.546, 19.095], [0.16, 4.802, 21.512], [1.489, 9.705, 19.252], [0.286, 8.112, 19.502], [6.716, 6.699, 19.628], [2.882, 1.302, 21.709], [8.134, 8.3, 21.709], [8.131, 4.802, 21.708], [10.043, 8.53, 15.963], [1.91, 1.259, 17.874], [9.448, 8.247, 17.959], [3.717, 7.968, 18.042], [7.81, 3.052, 23.525], [5.41, 1.293, 21.516], [7.757, 7.303, 14.305], [0.159, 1.292, 21.514], [2.832, 3.091, 18.341], [9.527, -0.488, 19.873], [6.662, 1.299, 23.1], [5.461, 8.382, 19.36], [5.688, 1.418, 19.364], [5.466, 4.935, 19.289], [0.39, 1.198, 19.383], [0.27, 4.684, 19.247], [3.996, 3.052, 22.002], [8.248, -0.331, 18.142], [2.559, 6.55, 23.523], [5.41, 8.299, 21.515], [6.773, -0.392, 19.651], [9.248, -0.448, 21.996], [6.662, 4.801, 23.1], [2.882, 8.301, 21.708], [0.119, 3.053, 23.468], [3.997, 6.553, 21.999], [5.369, -0.448, 23.471], [0.118, -0.449, 23.47], [8.929, 4.639, 18.156], [2.857, 9.821, 17.774], [8.596, 6.768, 16.032], [9.248, 6.552, 21.996], [3.136, 6.543, 18.777], [6.823, 3.179, 19.271], [1.471, 9.165, 16.34], [6.707, 0.918, 17.488], [3.852, 9.685, 13.798], [0.322, 1.833, 15.54], [4.111, 6.001, 15.603], [5.299, 0.808, 16.925], [0.295, 2.704, 12.055], [8.965, 4.535, 12.158], [7.416, 3.414, 15.765], [5.877, 8.891, 16.337], [2.974, 2.195, 12.172], [8.314, 3.472, 19.03]]}, "run_times": ["melt and quench of 2 cells with the learned potential PET-MAD, 64 runs (158 atoms): 2,095 to 4,221 s each on 4 vCPUs (AMD EPYC, Intel Xeon).", "r²SCAN relaxation, 125 runs (158 atoms): 93 to 1,151 s each on 16 vCPUs (AMD EPYC, Intel Xeon).", "HSE06 single point, 4 runs (158 atoms): 336 to 896 s each on 16 vCPUs (AMD EPYC, Intel Xeon)."]}